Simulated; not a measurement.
{"formula": "ZrCo4Ni", "space_group": "F-43m", "property": "plasma frequency and Fermi velocity", "method": {"name": "r²SCAN", "program": "The DFT code and BoltzTraP2 26.3.1", "known_error": "In our tests on 28 metals, its plasma frequencies missed the measured ones by 13% in the median and were mostly too high, most of all in the magnets Fe and FeSn, at 1.7 and 2.6 times the measured."}, "notes": ["BoltzTraP2 interpolated the bands from 104 irreducible k-points. The sums over the Fermi surface are at 300 K, without spin–orbit coupling. The plasma frequency is Drude's, unscreened. All electrons are taken to have one mean free path λ, which isn't calculated. Correlations that make electrons heavier are left out.", "These are the figures of the magnetic order that is given, and can change much with that order.", "The remaining notes are on the crystal's structure and ground state.", "r²SCAN puts the magnetic metals Cr, Fe and Co too low in energy beside many of their compounds, so one that has been made can seem unstable, most of all where that element is among its competing phases.", "r²SCAN can give a metal moments that are too large, or that the real one lacks, and can choose the wrong order."], "values": {"plasma_frequency_eV": 3.48, "rms_fermi_velocity_1e5_m_per_s": 2.21, "resistivity_times_mean_free_path_1e-16_ohm_m2": 12.9, "spin_polarisation_of_current_percent": 58}, "structure": {"cell": {"a": 6.703}, "sites": [["Zr", "4a", 0, 0, 0], ["Co", "16e", 0.6242, 0.6242, 0.6242], ["Ni", "4c", 0.25, 0.25, 0.25]], "relaxed_in": "r²SCAN", "starting_structure": "a calculated one from the Alexandria database"}, "ground_state": {"method": "r²SCAN", "program": "dft", "energy_above_hull_meV_per_atom": 93, "magnetic_order": "ferromagnetic"}, "notes_on_the_results": {"notes": ["The mean plasma frequency is 3.10 eV for the majority spin and 1.59 eV for the minority spin, which add in squares. In these sums the two spins have 0.19 and 1.01 states per eV and atom, with root-mean-square velocities of 4.98 and 1.10 × 10⁵ m/s. With one relaxation time, the current's spin polarisation is 58%, in favour of the majority spin."]}, "run_times": {"this_property": ["r²SCAN single point with band energies, 2 runs (6 atoms, 11×11×11 k-mesh, spin-polarised): 42 s (bands at 104 k-points) and 46 s (bands at 45 k-points) on 4 vCPUs (Intel Xeon).", "r²SCAN single point with band energies (6 atoms, 11×11×11 k-mesh, bands at 320 k-points, spin-polarised): 13 s on 16 vCPUs (AMD EPYC).", "BoltzTraP2, band interpolation and Boltzmann transport, 2 runs (6 atoms, 13 bands): 10 s (45 irreducible k-points) and 13 s (104 irreducible k-points) on 4 vCPUs (AMD EPYC).", "Together these used 11 vCPU-minutes."]}}